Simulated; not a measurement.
{"formula": "Ba2ZrMoO6", "space_group": "I4/mmm", "property": "phonon spectrum", "method": {"name": "harmonic phonons by finite displacements in r²SCAN+U", "program": "The DFT code for the forces and phonopy 4.13 for the interpolation, with our own scripts for the force constants and sums", "known_error": "In our tests of r²SCAN on magnetic insulators, mostly with a U, the highest optical frequency at Γ, without any longitudinal shift, was typically 1% from the measured one and at worst 35% (17 crystals), and the entropy, which lacks the spins' part, up to 22% too low (4)."}, "notes": ["The force constants are from frozen waves at 4 distinct wavevectors, on a superlattice that is at least 11 Å across.", "The LO–TO splitting is from Born charges and ε∞ found by perturbation theory with PBEsol+U, on the crystal as relaxed in PBEsol+U, with a U of 4.38 eV on Mo, so the longitudinal modes and the highest frequency are less sure than the rest.", "The sums over the modes are given whether or not the crystal survives to each temperature, and leave out anharmonicity, thermal expansion and the spins' part.", "An instability between the calculated wavevectors could be missed, as could a weak one to a uniform strain.", "The Debye temperature is that of a Debye spectrum with the same mean frequency, and can lie far from the usual one, which rests on the sound waves.", "The dispersion's lines are in the reciprocal axes of the conventional cell, and run from Γ up to the wave that doubles the primitive cell. A point with * is interpolated, which is least sure for the lowest branches, and can make a real mode imaginary. At ζ = 0 the longitudinal modes have their shift for that direction.", "Wavevectors q are in the reciprocal axes of the conventional cell.", "The remaining notes are on the crystal's structure and ground state.", "The gap in r²SCAN+U may be too narrow, but a U on Mo or W can also open a gap in a crystal that is really a metal.", "r²SCAN+U can choose the wrong magnetic order, or give one to a crystal that really has none.", "With a U, an order of the d orbitals can distort a crystal far more than it really does."], "caution": "Some of these results are doubtful; see the notes after them.", "values": {"has_imaginary_modes": false, "highest_frequency_cm-1": 793, "optical_frequencies_at_gamma_cm-1": [88, 103, 103, 111, 111, 111, 122, 122, 133, 197, 197, 274, 274, 281, 281, 316, 316, 334, 344, 344, 391, 487, 505, 505, 542, 589, 793], "frequencies_at_zone_boundary_cm-1": {"q = (0, 0, 1)": [82, 82, 92, 95, 95, 113, 135, 135, 142, 186, 204, 204, 215, 225, 225, 236, 236, 291, 291, 304, 362, 362, 427, 447, 473, 501, 501, 545, 690, 786], "q = (1/2, 0, 1/2)": [84, 86, 93, 94, 94, 102, 163, 167, 169, 174, 189, 202, 218, 226, 247, 270, 279, 286, 301, 330, 343, 355, 404, 420, 525, 532, 533, 561, 750, 754], "q = (1/2, 1/2, 0)": [86, 88, 89, 93, 95, 120, 134, 139, 144, 150, 223, 231, 232, 234, 271, 273, 292, 298, 308, 319, 356, 372, 379, 430, 479, 484, 490, 586, 736, 754]}, "dispersion_cm-1": {"(ζ, 0, 0)": {"ζ = 0": [0, 0, 0, 88, 103, 103, 111, 111, 111, 122, 133, 137, 197, 243, 274, 281, 281, 310, 316, 334, 344, 344, 390, 391, 487, 505, 542, 589, 690, 793], "ζ = 1/2*": [80, 80, 87, 98, 101, 112, 150, 164, 168, 180, 184, 197, 212, 245, 252, 254, 288, 296, 314, 318, 338, 354, 409, 421, 495, 525, 534, 574, 753, 765], "ζ = 1": [82, 82, 92, 95, 95, 113, 135, 135, 142, 186, 204, 204, 215, 225, 225, 236, 236, 291, 291, 304, 362, 362, 427, 447, 473, 501, 501, 545, 690, 786]}, "(ζ, ζ, 0)": {"ζ = 0": [0, 0, 0, 88, 103, 103, 111, 111, 111, 122, 133, 137, 197, 243, 274, 281, 281, 310, 316, 334, 344, 344, 390, 391, 487, 505, 542, 589, 690, 793], "ζ = 1/4*": [66, 69, 98, 102, 103, 111, 118, 130, 138, 161, 179, 183, 237, 241, 258, 262, 284, 286, 316, 317, 361, 369, 380, 412, 491, 504, 525, 592, 725, 782], "ζ = 1/2": [86, 88, 89, 93, 95, 120, 134, 139, 144, 150, 223, 231, 232, 234, 271, 273, 292, 298, 308, 319, 356, 372, 379, 430, 479, 484, 490, 586, 736, 754]}, "(0, 0, ζ)": {"ζ = 0": [0, 0, 0, 88, 103, 103, 111, 111, 111, 122, 122, 152, 197, 197, 274, 274, 281, 300, 316, 316, 344, 344, 391, 397, 505, 505, 542, 589, 653, 793], "ζ = 1/2*": [54, 54, 101, 102, 105, 105, 106, 124, 124, 167, 167, 176, 204, 204, 243, 258, 258, 293, 295, 295, 363, 363, 410, 420, 502, 502, 539, 544, 677, 786], "ζ = 1": [82, 82, 92, 95, 95, 113, 135, 135, 142, 186, 204, 204, 215, 225, 225, 236, 236, 291, 291, 304, 362, 362, 427, 447, 473, 501, 501, 545, 690, 786]}}, "density_of_states": {"bin_width_cm-1": 40, "percent_of_modes": [0, 3, 17, 8, 9, 9, 9, 10, 7, 2, 5, 0, 7, 4, 2, 0, 0, 1, 3, 2]}, "mean_frequency_cm-1": 295, "mean_frequency_by_element_cm-1": {"Ba": 102, "Zr": 234, "Mo": 249, "O": 377}, "debye_temperature_of_the_mean_frequency_K": 566, "widest_gap_cm-1": 61, "branch_groups": [{"branches": 24, "range_cm-1": [0, 447], "kinetic_energy_percent": {"O": 51, "Ba": 25, "Zr": 12, "Mo": 12}}, {"branches": 4, "range_cm-1": [473, 592], "kinetic_energy_percent": {"O": 98}}, {"branches": 2, "range_cm-1": [653, 793], "kinetic_energy_percent": {"O": 97}}], "zero_point_energy_meV_per_atom": 54.8, "vibrational_free_energy_meV_per_atom": {"50 K": 55, "100 K": 52, "200 K": 41, "298 K": 20, "600 K": -81, "1000 K": -272}, "vibrational_entropy_J_per_K_mol_atoms": {"50 K": 1.8, "100 K": 6.6, "200 K": 16.2, "298 K": 23.8, "600 K": 39.4, "1000 K": 51.7}, "isochoric_heat_capacity_J_per_K_mol_atoms": {"50 K": 4.1, "100 K": 10.2, "200 K": 17.3, "298 K": 20.5, "600 K": 23.6, "1000 K": 24.4}, "isochoric_specific_heat_at_298_K_J_per_g_K": 0.368, "mean_on_site_force_constant_N_per_m": {"Ba": 99, "Zr": 347, "Mo": 419, "O": 165}, "rms_displacement_along_one_axis_at_298_K_Å": {"Ba": 0.079, "Zr": 0.055, "Mo": 0.051, "O": 0.087}, "rms_displacement_along_one_axis_at_0_K_Å": {"Ba": 0.036, "Zr": 0.031, "Mo": 0.03, "O": 0.06}, "rms_displacement_by_axis_at_298_K_Å": {"Ba": {"c": 0.078, "perpendicular to c": 0.08}, "Zr": {"c": 0.055, "perpendicular to c": 0.055}, "Mo": {"c": 0.05, "perpendicular to c": 0.052}, "O": {"c": 0.086, "perpendicular to c": 0.088}}}, "structure": {"cell": {"a": 5.826, "c": 8.394}, "sites": [["Ba", "4d", 0, 0.5, 0.25], ["Zr", "2a", 0, 0, 0], ["Mo", "2b", 0, 0, 0.5], ["O", "4e", 0, 0, 0.2487], ["O", "8h", 0.2553, 0.2553, 0]], "relaxed_in": "r²SCAN+U (U = 2.7 eV on Mo)", "starting_structure": "a calculated one from the Alexandria database"}, "ground_state": {"method": "r²SCAN+U", "program": "dft", "energy_above_hull_meV_per_atom": 2, "magnetic_order": "antiferromagnetic"}, "notes_on_the_results": {"notes": ["The optical frequencies at Γ are without the shift of the longitudinal modes, which takes none above the highest.", "The zone's boundary is listed only where a wave doubles the cell. The softest mode there has 99% of its kinetic energy on Ba, and moves the atoms mostly perpendicular to c. Ba moves furthest.", "The forces are those of its calculated antiferromagnetic order at 0 K.", "Its d or f orbitals are ordered, and how its modes split depends on which of their states the search found.", "The remaining notes are on the crystal's structure and ground state.", "The crystal's relaxation began in space group Fm-3m with 10 atoms in the primitive cell, and didn't keep that symmetry.", "Against the structure on which the magnetic orders were first compared, the lowest one's relaxation strains the crystal by up to 1.4%."]}, "run_times": {"this_property": ["r²SCAN+U single point, 30 runs (spin-polarised): from 20 s (20 atoms, 256 k-points) to 2.8 min (40 atoms, 128 k-points) on 16 vCPUs (AMD EPYC), summing to 50 min.", "PBEsol+U single point, 5 runs (20 atoms, spin-polarised): from 10 s (36 k-points) to 29 s (150 k-points) on 4 vCPUs (AMD EPYC), summing to 74 s.", "PBEsol+U single point (20 atoms, 256 k-points, spin-polarised): 16 s on 16 vCPUs (AMD EPYC).", "PBEsol+U search for the lowest filling of the orbitals, 2 runs (20 atoms, 8 k-points, spin-polarised, light settings): 7 to 36 s each on 4 vCPUs (AMD EPYC).", "PBEsol+U relaxation (20 atoms, 64 k-points, spin-polarised, 7 steps): 15 s on 16 vCPUs (AMD EPYC).", "PBEsol+U single point with band energies, 2 runs (20 atoms, 150 k-points, spin-polarised): 8 s (bands at 14 k-points) and 13 s (bands at 68 k-points) on 16 vCPUs (AMD EPYC).", "PBEsol+U DFPT permittivity and Born charges with their ground state (20 atoms, 150 k-points, further k-points of its own for the field's response, spin-polarised): 2.2 min on 16 vCPUs (AMD EPYC).", "phonopy, phonon spectrum and thermal properties from given force constants (10 atoms): 4 s on 4 vCPUs (AMD EPYC).", "phonopy, phonon density of states from given force constants (10 atoms): 3 s on 4 vCPUs (AMD EPYC).", "phonopy, phonon dispersion from given force constants (10 atoms): 2 s on 4 vCPUs (AMD EPYC).", "Together these used 14 vCPU-hours."]}}